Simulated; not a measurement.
{"formula": "BaNi2Rh", "space_group": "R-3m", "property": "orbital make-up of the electronic states", "method": {"name": "r²SCAN, with Löwdin's projections of the states", "program": "our DFT code", "known_error": "In our tests on 61 crystals, our DFT code and VASP agreed within 0.05 eV on a centre and 1 point on a share nine times in ten, but another choice of orbitals often changes a share by 10 to 60% of itself, and typically moves a centre by 0.1 eV, or by 0.3 for an early metal's d and 0.7 for a metal's p."}, "notes": ["Our DFT code projects the states on free atoms' orbitals, made orthogonal by Löwdin's method, and our own script averages over energy, so counts and shares are approximate.", "A shell's centre is the mean energy of the middle 80% of its filled states, over all its element's atoms, and its marks are the means around their 10% and 90% points. Its count includes its share of the bonds, so a formally empty shell has one too.", "Energies are from the Fermi level, and states are counted down to −12 eV, or −17 for Ba 5p. A shell may have gaps between its marks, so its centre is a mean and needn't be a level. Weight in a distant band can pull a mark far out, and the centre too.", "Densities of states are of both spins, and are converged to about 5%, except beside narrow peaks and in dips. Those at the Fermi level are averaged over about 0.1 eV, so beside a steep edge they take in its tail.", "The rest of the states lies in shells that aren't named, such as most elements' outer s, or in no orbital, as between the atoms. Most metals' empty p shells aren't projected on, so their neighbours' counts and shares take in part of that weight.", "The empty d shell of Ba is projected on for the shares, and not for the counts.", "The d shell of Ba is wide enough to take in part of the neighbours' states, so its weight at the Fermi level can be too high.", "These states are calculated without spin–orbit coupling, which would split Ba 5p."], "caution": "The crystal's structure or ground state is in some doubt; see the notes after the results.", "structure": {"cell": {"a": 4.2, "c": 16.181}, "sites": [["Ba", "3a", 0, 0, 0], ["Ni", "6c", 0, 0, 0.181], ["Rh", "3b", 0, 0, 0.5]], "relaxed_in": "r²SCAN", "starting_structure": "a calculated one from the Alexandria database"}, "values": {"filled_shells": {"Ba 5p": {"electrons_per_atom": 6.0, "centre_eV": -13.51, "lower_mark_eV": -13.8, "upper_mark_eV": -13.3}, "Ni 3d": {"electrons_per_atom": 8.9, "centre_eV": -1.73, "lower_mark_eV": -3.5, "upper_mark_eV": -0.5}, "Rh 4d": {"electrons_per_atom": 8.5, "centre_eV": -2.49, "lower_mark_eV": -4.3, "upper_mark_eV": -0.6}}, "states_at_the_fermi_level_per_eV_per_atom": 1.43, "mean_states_per_eV_per_atom_in_ranges_from_the_fermi_level": {"−1.5 to 0 eV": 1.97, "−0.3 to 0 eV": 0.9, "0 to 0.3 eV": 0.8, "0 to 1.5 eV": 0.63}, "shares_at_the_fermi_level_percent": {"Ni 3d": 60, "Rh 4d": 34, "Ba 5d": 2, "the rest": 4}, "states_at_the_fermi_level_per_eV_per_atom_of_its_element": {"Ba 5d": 0.11, "Ni 3d": 1.73, "Rh 4d": 1.93}}, "ground_state": {"method": "r²SCAN", "program": "our DFT code", "energy_above_hull_meV_per_atom": 45, "magnetic_order": "antiferromagnetic", "kind_of_order_is_decided_in_this_method": false}, "notes_on_the_results": {"notes": ["Within 1.5 eV of the Fermi level the density of states, per eV and atom and averaged over about 0.1 eV, is highest (3.11) at the lower end of that range. Within 1.5 eV of the Fermi level it is lowest (0.50) at +0.25 eV.", "The remaining notes are on the crystal's structure and ground state.", "The magnetic order is undecided, since the lowest states are too close to rank with confidence. DFT often gives a metal weak moments that the real one lacks, so this one's may not be real."]}, "run_times": {"this_property": ["Our DFT code, r²SCAN single point with density of states, 4 runs (8 atoms, 18×18×18 k-mesh for the density of states, spin-polarised): from 1.8 min (10×10×10 k-mesh) to 3.3 min (15×15×15 k-mesh) on 16 vCPUs (AMD EPYC), summing to 10 min.", "Of these, the runs added for the analysis of the shells (methods run: r²SCAN) used 81 vCPU-minutes.", "Of these, the runs added for the analysis of the Fermi level (methods run: r²SCAN) used 82 vCPU-minutes.", "A calculation may also rest on runs that weren't added for it."]}}